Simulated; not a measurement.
{"formula": "SrAgBeF5", "space_group": "Cmcm", "property": "relaxed structure and formation energy", "method": {"name": "r²SCAN", "program": "dft", "known_error": "On oxides and halides in our tests, it missed measured formation enthalpies by 0.07 eV per atom and volumes by 1% on average. Its competing phases and elements may have used any of our builds. Put on one zero, their energies agreed within 0.13 meV per atom in nine of ten, but about one magnetic run in fifty ended in another state."}, "notes": ["A learned potential took the relaxation's first steps, and DFT finished it. No distortion of lower symmetry was looked for, except any that an order of spins or orbitals brings, so the crystal may be unstable against one.", "The hull is built from a list of measured and predicted phases of these elements, in the same method. Most of those were relaxed by a learned potential and then loosely by DFT, which in a few left the potential's cell as it was.", "In our tests the cohesive energies of 22 transition metals missed by 0.4 eV per atom on average, and a compound carries its elements' errors in proportion.", "A label such as F1 counts that element's sites, in the structure's order.", "Our list of phases has no other structure of this formula, so none was compared.", "r²SCAN puts Cu's and Ag's filled d levels too high, so such a compound's gap is typically 1 to 2 eV too narrow, and can close."], "caution": "Some of these results are doubtful; see the notes after them.", "structure": {"cell": {"a": 7.207, "b": 9.312, "c": 7.346}, "sites": [["Ag", "4a", 0, 0, 0], ["Sr", "4c", 0, 0.3867, 0.25], ["Be", "4c", 0, 0.7357, 0.25], ["F", "4c", 0, 0.1304, 0.25], ["F", "8f", 0, 0.3679, 0.5837], ["F", "8g", 0.1721, 0.835, 0.25]], "relaxed_in": "r²SCAN", "before_relaxation": {"source": "a calculated one from the Alexandria database", "space_group": "C2/c", "cell": {"a": 7.016, "b": 10.037, "c": 7.047, "beta": 103.24}, "sites": [["Ag", "4a", 0, 0, 0], ["Sr", "4e", 0, 0.3666, 0.25], ["Be", "4e", 0, 0.7002, 0.25], ["F", "4e", 0, 0.1293, 0.25], ["F", "8f", 0.092, 0.3981, 0.923], ["F", "8f", 0.1552, 0.2105, 0.6849]]}}, "values": {"formation_energy_eV_per_atom": -3.163, "energy_above_hull_meV_per_atom": 72, "cohesive_energy_eV_per_atom": 4.77, "band_gap_eV": 2.87, "gap_is_direct": true, "least_direct_gap_eV": 2.87, "density_g_per_cm3": 4.03, "volume_Å3_per_atom": 15.41, "magnetic_order": "none", "dimensions_of_bonding": 3, "is_polar": false, "nearest_neighbours_Å": {"Be–F": 1.55, "Ag–F": 2.2, "Sr–F": 2.39}, "neighbours": {"Ag": "6 F (2 at 2.20 and 4 at 2.70 Å, the nearest two 180° apart)", "Sr": "7 F at 2.39 to 2.59 Å", "Be": "4 F (2 at 1.55 and 2 at 1.56 Å) [BeF₄ tetrahedron, angles 103 to 112°]", "F1": "2 Ag at 2.20 Å and 1 Sr at 2.39 Å", "F2": "1 Be at 1.56 Å and 2 Sr at 2.46 and 2.59 Å", "F3": "1 Be at 1.55 Å, 1 Sr at 2.41 Å and 2 Ag at 2.70 Å"}, "shortest_distances_of_other_pairs_Å": {"Ag–Be": 3.07, "Sr–Be": 3.25, "Ag–Ag": 3.67}, "lowest_mixture_of_other_formulas": [{"formula": "SrBeF4", "space_group": "P2_1/c", "share_of_atoms": 0.75, "formation_energy_eV_per_atom": -3.927, "structure_is_by_analogy": true}, {"formula": "AgF", "space_group": "P6_3/mmc", "share_of_atoms": 0.25, "formation_energy_eV_per_atom": -1.159, "structure_is_from": "our own calculations"}], "energy_above_that_mixture_meV_per_atom": 72}, "notes_on_the_results": {"notes": ["The crystal's relaxation moved far from the starting structure.", "The crystal's relaxation began in space group C2/c with 16 atoms in the primitive cell, and ended within 0.03 Å of the higher symmetry of space group Cmcm.", "Through its 6 F, Ag shares faces with 2 Ag, edges with 2 Be, and corners with 6 Sr. Through its 7 F, Sr shares edges with 2 Sr and 1 Be, and corners with 6 Ag and 4 Be. Through its 4 F, Be shares edges with 2 Ag and 1 Sr, and corners with 4 Sr.", "The formation energy is relative to fcc Ag, fcc Sr (ferromagnetic in r²SCAN, unlike the real metal; the moments lower that metal by about 8 meV per Sr atom), hcp Be and F₂ molecules.", "The AgF in the mixture lies 20 meV per atom below a measured form, which is in space group Fm-3m (COD 9008598).", "No moments survive from a start with parallel spins.", "The band gap is direct, at Γ."]}, "run_times": {"relaxation_and_ground_state": ["The learned potential PET-MAD, first guess at the structure, which DFT may not use (16 atoms): 15 s on 4 vCPUs (Intel Xeon).", "r²SCAN single point (16 atoms, 45 k-points, spin-polarised): 34 s on 4 vCPUs (Intel Xeon).", "r²SCAN relaxation, 3 runs (16 atoms): from 7 s (45 k-points, 10 steps) to 13 s (150 k-points, 2 steps) on 16 vCPUs, summing to 28 s.", "r²SCAN single point with band energies (16 atoms, 45 k-points, bands at 75 k-points): 10 s on 16 vCPUs (Intel Xeon).", "r²SCAN single point with band energies (16 atoms, 45 k-points, bands at 5 k-points): 20 s on 4 vCPUs (Intel Xeon).", "Together these used 15 vCPU-minutes."]}}